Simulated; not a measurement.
{"formula": "Zn7Al5", "space_group": "C2/m", "property": "plasma frequency and Fermi velocity", "method": {"name": "r²SCAN", "program": "The DFT code and BoltzTraP2 26.3.1", "known_error": "In our tests on 28 metals, its plasma frequencies missed the measured ones by 13% in the median and were mostly too high, most of all in the magnets Fe and FeSn, at 1.7 and 2.6 times the measured."}, "notes": ["BoltzTraP2 interpolated the bands from 6475 irreducible k-points. The sums over the Fermi surface are at 300 K, without spin–orbit coupling. The plasma frequency is Drude's, unscreened. All electrons are taken to have one mean free path λ, which isn't calculated. Correlations that make electrons heavier are left out."], "structure": {"cell": {"a": 12.101, "b": 2.731, "c": 11.61, "beta": 92.73}, "sites": [["Zn", "2a", 0, 0, 0], ["Zn", "4i", 0.1825, 0, 0.5851], ["Zn", "4i", 0.3607, 0, 0.8553], ["Zn", "4i", 0.4459, 0, 0.2696], ["Al", "2d", 0, 0.5, 0.5], ["Al", "4i", 0.1354, 0, 0.3438], ["Al", "4i", 0.3196, 0, 0.084]], "relaxed_in": "r²SCAN", "starting_structure": "a calculated one from the Alexandria database"}, "values": {"plasma_frequency_eV": 7.37, "rms_fermi_velocity_1e5_m_per_s": 10.4, "resistivity_times_mean_free_path_1e-16_ohm_m2": 10.2, "lowest_plasma_frequency_eV": 6.49, "highest_plasma_frequency_eV": 7.95, "resistivity_times_mean_free_path_along_best_axis_1e-16_ohm_m2": 9.3, "resistivity_times_mean_free_path_along_worst_axis_1e-16_ohm_m2": 12.2}, "ground_state": {"method": "r²SCAN", "program": "dft", "energy_above_hull_meV_per_atom": 101, "magnetic_order": "none"}, "notes_on_the_results": {"notes": ["The plasma frequency is 7.95 eV at 19° from [10−1], 7.59 along b and 6.49 at 17° from [101], with a root mean square of 7.37. On their own k-mesh, these sums have 0.31 states per eV and atom at the Fermi level.", "The resistivity times λ is 9.30 × 10⁻¹⁶ Ω m² along b, 9.43 at 15° from [10−1] and 12.2 at 13° from [101], with a harmonic mean of 10.2."]}, "run_times": {"this_property": ["r²SCAN single point with band energies, 14 runs (12 atoms, 300 k-points): from 7 s (bands at 114 k-points) to 25 s (bands at 1,295 k-points) on 16 vCPUs (AMD EPYC), summing to 3.9 min.", "BoltzTraP2, band interpolation and Boltzmann transport, 4 runs (12 atoms, 8 bands): from 16 s (114 irreducible k-points) to 45 s (2,378 irreducible k-points) on 4 vCPUs (AMD EPYC), summing to 96 s.", "BoltzTraP2, band interpolation and Boltzmann transport (12 atoms, 8 bands, 6,475 irreducible k-points): 2.3 min on 32 vCPUs (AMD EPYC).", "Together these used 2.4 vCPU-hours."]}}